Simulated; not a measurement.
{"formula": "K3Na2PuO6", "space_group": "C2/m", "property": "band gap", "method": {"name": "HSE06, without phonons or spin–orbit coupling", "program": "dft", "known_error": "We have no test on such magnets, and in our tests on four magnetic dioxides of actinides HSE06 missed the measured gap by 0.3 eV on average."}, "notes": ["The least direct gap is taken within one spin.", "Spin–orbit coupling, which is left out, splits a partly filled f shell, and may change this gap markedly.", "Coordinates of k are in the reciprocal axes of the conventional cell.", "The remaining notes are on the crystal's structure and ground state.", "A partly filled 5f shell has several states in r²SCAN, and a calculation can end in one that is up to 0.1 eV per atom above the lowest, with another gap and another ranking of the magnetic orders.", "r²SCAN puts the filled 5f levels of plutonium too high and the empty ones too low, so the real gap may be much wider than r²SCAN's, as it was by 1.5 to 2 eV in our tests of three dioxides.", "r²SCAN can choose the wrong magnetic order, or give one to a crystal that really has none."], "caution": "The crystal's structure or ground state is in some doubt; see the notes after the results.", "values": {"band_gap_eV": 3.49, "gap_type": "indirect", "valence_top_at": "zone-boundary point k = (0, 1, 0)", "conduction_bottom_at": "Γ", "least_direct_gap_eV": 3.56, "least_direct_gap_at": "zone-boundary point k = (0, 1, 0)", "band_gap_with_spin_orbit_eV": null}, "structure": {"cell": {"a": 5.96, "b": 10.272, "c": 6.313, "beta": 107.9}, "sites": [["K", "2a", 0, 0, 0], ["K", "4g", 0, 0.3203, 0], ["Na", "4h", 0, 0.166, 0.5], ["Pu", "2d", 0, 0.5, 0.5], ["O", "4i", 0.29, 0, 0.6966], ["O", "8j", 0.2039, 0.3603, 0.6913]], "relaxed_in": "r²SCAN", "starting_structure": "a calculated one from the Alexandria database"}, "ground_state": {"method": "r²SCAN", "program": "dft", "energy_above_hull_meV_per_atom": 8, "band_gap_eV": 2.28, "band_gap_with_spin_orbit_eV": 1.71, "magnetic_order": "ferromagnetic", "kind_of_order_is_decided_in_this_method": false}, "notes_on_the_results": {"notes": ["Both edges belong to the majority spin.", "HSE06 with spin–orbit coupling isn't set up here for magnets. The change that the coupling makes in r²SCAN would leave a gap of 2.92 eV, but what it does to this partly filled shell there needn't hold in HSE06.", "The remaining notes are on the crystal's structure and ground state.", "The ground state's moments on plutonium are the spins alone, without the orbital moments that spin–orbit coupling brings. The real moments on plutonium, and their order, may be quite different, or they may vanish.", "The magnetic order is undecided, since the lowest states are too close to rank with confidence."]}, "run_times": {"this_property": ["HSE06 single point with band energies, 2 runs (12 atoms, 36 k-points, bands at 6 k-points, spin-polarised): 2.3 to 3.6 min each on 16 vCPUs (Intel Xeon).", "PBEsol+U single point, 2 runs (12 atoms, 18 k-points, spin-polarised): 11 to 12 s each on 4 vCPUs (Intel Xeon).", "PBEsol+U search for the lowest filling of the orbitals (12 atoms, 18 k-points, spin-polarised, light settings): 56 s on 4 vCPUs (Intel Xeon).", "Together these used 1.7 vCPU-hours."]}}